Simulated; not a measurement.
{"formula": "ErLuAg2O4", "space_group": "P-3m1", "property": "band gap", "method": {"name": "HSE06, without phonons or spin–orbit coupling", "program": "our DFT code", "known_error": "In our tests on 80 compounds of Cu or Ag, HSE06 missed the measured gap by 0.35 eV on average, and was usually too narrow."}, "notes": ["Real 4f levels can lie within the gap, and absorb light below it.", "The remaining notes are on the crystal's structure and ground state.", "Er is calculated as trivalent, with its 4f electrons held in the core, so their moment and levels are left out. Its PAW file is pslibrary's, regenerated with an added f projector that was set by agreement with VASP."], "values": {"band_gap_eV": 3.62, "gap_type": "indirect", "valence_top_at": "M", "conduction_bottom_at": "Γ", "least_direct_gap_eV": 4.09, "least_direct_gap_at": "Γ"}, "structure": {"cell": {"a": 3.424, "c": 12.437}, "sites": [["Ag", "2d", "1/3", "2/3", 0.2505], ["Er", "1a", 0, 0, 0], ["Lu", "1b", 0, 0, 0.5], ["O", "2d", "1/3", "2/3", 0.0846], ["O", "2d", "1/3", "2/3", 0.4166]], "relaxed_in": "r²SCAN", "starting_structure": "a calculated one from the Open Quantum Materials Database"}, "ground_state": {"method": "r²SCAN", "program": "our DFT code", "energy_above_hull_meV_per_atom": 1, "band_gap_eV": 2.63, "magnetic_order_without_4f_moments": "none"}, "run_times": {"this_property": ["Our DFT code, HSE06 single point with band energies (8 atoms, 98 k-points, bands at 5 k-points): 1.9 min on 16 vCPUs (Intel Xeon)."]}}